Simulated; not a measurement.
{"formula": "ReTe2Cl12", "space_group": "P-1", "property": "lattice thermal conductivity", "of": {"temperature_K": 600}, "method": {"name": "the phonons' Boltzmann equation with three-phonon, four-phonon and isotope scattering but none by spins, and wave-like tunnelling between branches, on forces from r²SCAN+rVV10", "program": "The DFT code, phono3py 4.13 and FourPhonon 1.3, with our own scripts for the force constants", "known_error": "In our tests near 300 K, some in PBEsol, crystals that were too anharmonic for this method or had imaginary modes came out at 0.3 to 4 times the measured value."}, "notes": ["The crystal is taken as perfectly ordered, and any mixing of its elements on one kind of site, as in a solid solution, would usually lower the conductivity, and greatly if their masses differ widely.", "The forces are those of the antiferromagnetic state that was calculated, at 0 K. Heat that the spins carry is left out, and so is their scattering of phonons. That scattering would lower the lattice's part, above all where the spins are disordered. In our test at 300 K, MnF₂, MnO and MnTe, and NiO and Fe₂O₃ with a U, came out at 0.7 to 1.4 times their measured conductivities, but Cr₂O₃ at 3.4 times.", "An element's sites are numbered in the order in which the structure lists them.", "Wavevectors q are in the reciprocal axes of the conventional cell.", "The values leave out spin–orbit coupling.", "The remaining notes are on the crystal's structure and ground state.", "Without a U, the gap in r²SCAN+rVV10 of a compound with moments on an open d shell can be several times too narrow.", "With spin–orbit coupling a gap in r²SCAN+rVV10 is usually too narrow, so it needn't be nearer the real one than the gap without.", "The magnetic orders were compared without spin–orbit coupling, which is strong on Re, and can change which is lowest.", "r²SCAN+rVV10 can choose the wrong magnetic order, or give one to a crystal that really has none."], "caution": "Some of these results are doubtful; see the notes after them.", "structure": {"cell": {"a": 6.472, "b": 6.933, "c": 10.589, "alpha": 71.52, "beta": 88.54, "gamma": 64.7}, "sites": [["Re", "1a", 0, 0, 0], ["Te", "2i", 0.2578, 0.5034, 0.75], ["Cl", "2i", -0.0026, 0.2408, 0.7845], ["Cl", "2i", 0.0283, 0.2646, 0.4342], ["Cl", "2i", 0.0789, 0.2218, 0.1018], ["Cl", "2i", 0.3989, 0.7818, 0.0104], ["Cl", "2i", 0.4383, 0.7429, 0.6941], ["Cl", "2i", 0.4897, 0.2633, 0.6387]], "relaxed_in": "r²SCAN+rVV10", "starting_structure": "a calculated one from the Materials Project"}, "values": {"conductivity_W_per_m_K": null}, "ground_state": {"method": "r²SCAN+rVV10", "program": "dft", "energy_above_hull_meV_per_atom": 0, "magnetic_order": "antiferromagnetic"}, "notes_on_the_results": {"notes": ["The conductivity isn't settled, since at 600 K the calculated widths of its phonons are on average 11.3% of their frequencies, and we trust this perturbation theory only up to 8%. Without four-phonon scattering, whose calculated rates are unsure once they are so high, the mean width would be 6.8%. The fitted force constants give no imaginary phonon.", "Much of the heat would pass by tunnelling between modes, which this method overestimates in a crystal of weakly bound layers, chains or molecules. The solution itself came to 0.31 W/(m K), as a mean over directions. That and the figures below may be far off, and count as no values. In our tests, crystals that were too anharmonic mostly came out at 0.4 to 0.9 times their measured conductivities, but CuI at 4 times. The force constants were fitted to the forces in 70 randomly displaced supercells, with Born charges found by perturbation theory with PBEsol+U, on the crystal as relaxed in that, with a U of 2.5 eV on Re.", "By direction, the solution came to 0.34 W/(m K) along a, 0.34 along b and 0.28 along c, and its principal values are 0.27, 0.33 and 0.34. The lowest lies 8° from the normal to a and b. The lowest isn't settled, since much of it is tunnelling between modes, which this method overestimates across weakly bound layers or chains. The middle principal value, 0.33, may be too high, since 58% of it is tunnelling between modes, which this method overestimates across weakly bound chains or molecules.", "The heat capacity is 1.51 MJ/(m³ K). In displacements as large as classical thermal motion's, the cubic forces are 26% of the harmonic ones. The strongest bonds set that figure, which says little of a loosely held atom. Over all the modes, most of which carry little heat, the phonons' widths are on average 11.3% of their frequencies, and would be 6.8% without four-phonon scattering. Four-phonon collisions make 30% of the scattering of those that carry the heat.", "Half of the heat is carried by phonons below 23 cm⁻¹, and nine tenths below 99, in a spectrum that reaches 366 and whose widest gap runs from 200 to 280. Half is carried by free paths of over 2.8 nm, in modes that hold 0.98% of the heat capacity. Half is carried by phonons that are faster than 1.4 km/s, and half by those that live longer than 1.9 ps. These medians follow whichever modes still carry the heat, so more scattering can raise them.", "By frequency, in steps of 50 cm⁻¹ from zero, the shares of the heat are 82, 8, 3, 2, 0 and 1%, with 4% above 300. By branch, counted from the lowest at each wavevector, the first 6 carry 27, 28, 21, 5, 2 and 2%, and the other 39 together 16%.", "These are the 8 modes with the largest shares of the heat on this mesh of 567 wavevectors, each with its number of equivalent wavevectors, its frequency, speed and lifetime, and their joint share: branch 2 at q = (0, 0, 1/7), ×2, 7 cm⁻¹, 1.9 km/s, 14 ps, 1.9%; branch 3 at q = (1/9, 1/9, 0), ×2, 18 cm⁻¹, 2.6 km/s, 4.4 ps, 1.6%; branch 3 at q = (0, 0, 1/7), ×2, 12 cm⁻¹, 2.6 km/s, 5.7 ps, 1.5%; branch 3 at q = (0, 1/9, 0), ×2, 16 cm⁻¹, 2.5 km/s, 4.8 ps, 1.5%; branch 3 at q = (1/9, 0, 0), ×2, 17 cm⁻¹, 2.6 km/s, 4.1 ps, 1.4%; branch 2 at q = (0, 1/9, 1/7), ×2, 11 cm⁻¹, 1.8 km/s, 8.4 ps, 1.3%; branch 1 at q = (1/9, 0, 0), ×2, 8 cm⁻¹, 1.4 km/s, 12 ps, 1.3%; branch 2 at q = (1/9, 0, 0), ×2, 10 cm⁻¹, 1.6 km/s, 9.3 ps, 1.2%. The modes nearest Γ also stand for the longer waves that the mesh misses, so their shares, and those of the lowest frequencies, depend on the mesh. The four-phonon rates are sampled at random, so the lifetime and share of a mode that is scattered mostly that way can be far off.", "It would be 23% higher without four-phonon scattering, the same with one isotope of each element, and the same by relaxation times, which treat every collision as resisting the flow. Tunnelling between modes gives 57% of it, or 0.18 W/(m K), which is left out of the shares of the heat above. Our own correction for the longest sound waves, which phono3py's mesh samples poorly, gives 5% of the conductivity. In grains of 100 nm, whose walls scatter every phonon, it is 0.31 W/(m K), or 100% as much. That includes 0.18 W/(m K) of tunnelling, which was calculated again with the walls' scattering added to the modes' widths. Of the heat in those grains, tunnelling aside, half is carried below 24 cm⁻¹ and nine tenths below 103, and the lowest three branches carry 74%. Tunnelling isn't calculated again for the mean values without four-phonon scattering and with one isotope of each element, but is held at 0.18 W/(m K).", "By the fitted force constants, the lowest optical mode at Γ is 37 cm⁻¹, with 51% of its kinetic energy on Cl (13% on Cl5 and 12% on Cl2) and 49% on Te; and the lowest mode of the waves that double the cell, at q = (0, 0, 1/2), is 14 cm⁻¹, moving the atoms mostly along a, with 48% of its kinetic energy on Cl, 28% on Te and 24% on Re. Under 40 cm⁻¹ the fit can be off by tens of cm⁻¹, and can hide a weak instability. A mode can be low because its atoms are heavy, so these shares needn't show which atom is held most loosely.", "At 600 K its phonons are strongly damped. Heat then also shifts their frequencies, which is left out, and can change the value by a third or more.", "A separate calculation of its harmonic spectrum, by frozen waves, found no imaginary mode at its own wavevectors.", "The remaining notes are on the crystal's structure and ground state.", "The ground state's band edges weren't searched for again with spin–orbit coupling, so its gap with that may be too wide."]}, "run_times": {"this_property": ["Drawing of randomly displaced supercells: 3 s on 4 vCPUs (AMD EPYC).", "r²SCAN+rVV10 single point, 74 runs (spin-polarised): from 26 s (120 atoms, 2 k-points) to 4.9 min (150 atoms, 2×2×2 k-mesh) on 16 vCPUs, summing to 1.9 h.", "PBEsol+U single point (30 atoms, 12 k-points, spin-polarised): 16 s on 16 vCPUs (Intel Xeon).", "PBEsol+U relaxation, 2 runs (30 atoms, spin-polarised): 33 s (54 k-points, 2 steps) and 84 s (12 k-points, 13 steps) on 16 vCPUs (Intel Xeon).", "PBEsol+U single point with band energies, 3 runs (30 atoms, 54 k-points, spin-polarised): from 55 s (bands at 15 k-points) to 83 s (bands at 87 k-points) on 16 vCPUs, summing to 3.6 min.", "PBEsol+U DFPT permittivity and Born charges with their ground state (30 atoms, 24 k-points, further k-points of its own for the field's response, spin-polarised): 3.0 min on 16 vCPUs (Intel Xeon).", "phono3py and FourPhonon, phonon Boltzmann transport with three-phonon scattering and randomly sampled four-phonon processes, after a fit of force constants to given forces (15 atoms, 567 three-phonon q-points): 12 min on 16 vCPUs (AMD EPYC).", "Together these used 36 vCPU-hours."]}}